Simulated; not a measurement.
{"formula": "CaRu2O6", "space_group": "P-31m", "property": "surface energy and band edges", "of": {"face": "(0 0 0 1)", "termination": "half a plane of Ca, with 3 O at 1.41 Å beneath it as cut"}, "method": {"name": "r²SCAN on a slab, with HSE06 for the band edges that are marked so", "program": "dft", "known_error": "Magnets with a gap are untested, and on ten faces of other crystals ionisation energies were on average 0.8 eV too low in r²SCAN and 0.4 eV off in HSE06, and up to 1.7 and 1.1 too low."}, "notes": ["The slab was started in the crystal's magnetic order, and no other was tried at the face.", "The band edges are the crystal's own, and leave out the face's states in the gap.", "The moments are sizes, for each element's outermost atoms, however deep those lie. Each is within a sphere whose radius is about 0.4 of its atom's shortest bond, so a change in that bond at the face changes the value by that alone.", "The cut leaves half of one plane on each side, and a face that ends in a whole plane can have very different values.", "The cut breaks 12.9 Ca–O (2.38 Å) bonds per nm², for the two new faces together.", "The slab's atoms weren't shaken in DFT, so any distortion that orders the orbitals at the face may have been missed. In our tests with a U on six faces whose ions have a choice of orbitals, shaking lowered two surface energies, by 12 and 23%.", "The slab is bare and stoichiometric. A learned potential (PET-OMat) chose its cut and starting positions, from which r²SCAN relaxed it, with its middle held. A reconstruction may have been missed.", "The remaining notes are on the crystal's structure and ground state.", "r²SCAN can choose the wrong magnetic order, or give one to a crystal that really has none."], "caution": "Some of these results are doubtful; see the notes after them.", "values": {"surface_energy_J_per_m2": 0.86, "ionisation_energy_eV": 6.64, "electron_affinity_eV": 5.54, "ionisation_energy_hse06_eV": 7.67, "electron_affinity_hse06_eV": 5.31, "gap_at_face_eV": 0.88, "filled_surface_states_above_valence_top_eV": 0.22, "tensile_surface_stress_averaged_over_directions_N_per_m": -2.9, "outer_atoms_move_out_from_slab_middle_A": {"Ca": -1.34}, "moment_within_spheres_of_topmost_atoms_μB": {"Ru": 1.31}, "their_moment_within_spheres_in_the_crystal_μB": {"Ru": 1.43}}, "structure": {"cell": {"a": 5.176, "c": 4.906}, "sites": [["Ca", "1a", 0, 0, 0], ["Ru", "2d", "1/3", "2/3", 0.5], ["O", "6k", 0.3713, 0, 0.287]], "relaxed_in": "r²SCAN", "starting_structure": "a calculated one from the Alexandria database", "slab": {"atoms": 108, "thickness_A": 29.4, "surface_cell": {"a": 5.18, "b": 8.97, "gamma": 90.0}}}, "ground_state": {"method": "r²SCAN", "program": "dft", "energy_above_hull_meV_per_atom": 0, "magnetic_order": "antiferromagnetic"}, "notes_on_the_results": {"notes": ["Relaxing moves Ca atoms by up to 1.3 Å, so the values are of a face that has rearranged, and may no longer end as it was cut.", "Another cut of this face, which the learned potential puts about as low or lower, wasn't calculated to the end or failed a check.", "The remaining notes are on the crystal's structure and ground state.", "Without a U, the gap in r²SCAN of a compound with moments on an open d shell can be several times too narrow.", "The ground state leaves out spin–orbit coupling, which is strong on Ru, and can change or remove the moments, and with them the order and any gap."]}, "run_times": {"this_property": ["The learned potential PET-OMat, first guess at the structure, which DFT may not use (18 atoms): 7 s on 4 vCPUs (AMD EPYC).", "The learned potential PET-OMat, screening and relaxations of candidate slabs, 4 runs: from 2.4 min (at most 96 atoms, 1 face) to 7.8 min (at most 200 atoms, 4 faces) on 16 vCPUs (AMD EPYC), summing to 20 min.", "r²SCAN single point, 14 runs (spin-polarised, cell with vacuum): from 46 s (72 atoms, 8 k-points) to 10 min (54 atoms, 121 k-points) on 16 vCPUs (AMD EPYC), summing to 38 min.", "r²SCAN single point, 5 runs (spin-polarised): from 8 s (18 atoms, 48 k-points) to 63 s (36 atoms, 96 k-points) on 4 vCPUs (AMD EPYC), summing to 2.9 min.", "r²SCAN relaxation in a fixed cell, 8 runs (spin-polarised, cell with vacuum): from 69 s (54 atoms, 8 k-points, 6 steps) to 8.0 min (108 atoms, 10 k-points, 9 steps) on 16 vCPUs (AMD EPYC), summing to 25 min.", "r²SCAN single point with band energies, 4 runs (spin-polarised, cell with vacuum): from 4.9 min to 10 min (both of those: 108 atoms, 18 k-points, bands at 22 k-points) on 16 vCPUs (AMD EPYC), summing to 28 min.", "r²SCAN single point with band energies (18 atoms, 48 k-points, bands at 1 k-point, spin-polarised): 8 s on 4 vCPUs (AMD EPYC).", "HSE06 single point with band energies (18 atoms, 48 k-points, bands at 2 k-points, spin-polarised): 32 s on 16 vCPUs (AMD EPYC).", "HSE06 single point, 3 runs (72 atoms, 8 k-points, spin-polarised, cell with vacuum): 68 min to 2.0 h each on 32 vCPUs (AMD EPYC), summing to 4.8 h.", "HSE06 single point, unfinished (54 atoms, 8 k-points, spin-polarised, cell with vacuum): 5.0 h on 16 vCPUs (AMD EPYC).", "Together these used 263 vCPU-hours.", "These runs were for 5 cuts of its faces together."]}}